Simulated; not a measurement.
{"formula": "AgHg2RhF8", "space_group": "P2/m", "property": "Bader charges", "method": {"name": "r²SCAN+rVV10, with Bader's analysis of the density", "program": "our DFT code", "known_error": "In our tests on over 100 crystals, our DFT code's and VASP's mean charges of an element differed by 0.01 e in the median, and by about 0.3 e at most, in perchlorates, where our DFT code's match a calculation with all the electrons."}, "notes": ["Sites are numbered by element in the order of the structure's list, and are given only where an element's atoms differ by 0.05 e or more.", "A Bader charge is not an oxidation state: in a salt it's usually smaller, and in an alloy it also counts how the atoms share the space.", "Our own script averages the atoms' charges, and gives any maximum of the density on a bond between two like atoms of a non-metal or metalloid to those atoms.", "The values leave out spin–orbit coupling.", "The remaining notes are on the crystal's structure and ground state.", "r²SCAN+rVV10 puts Cu's and Ag's filled d levels too high, so such a compound's gap is typically 1 to 2 eV too narrow, and can close."], "caution": "The crystal's structure or ground state is in some doubt; see the notes after the results.", "values": {"mean_charges_e": {"Ag": 0.82, "Hg": 1.34, "Rh": 1.69, "F": -0.65}, "charges_of_unlike_sites_e": {"F1": -0.68, "F2": -0.62, "F3": -0.65}, "mean_basin_volumes_Å3": {"Ag": 18.5, "Hg": 17.7, "Rh": 11.7, "F": 12.1}}, "structure": {"cell": {"a": 4.225, "b": 7.397, "c": 5.28, "beta": 100.56}, "sites": [["Ag", "1a", 0, 0, 0], ["Hg", "2l", 0.5, 0.2468, 0.5], ["Rh", "1b", 0, 0.5, 0], ["F", "2m", 0.4543, 0, 0.743], ["F", "2n", 0.4239, 0.5, 0.2284], ["F", "4o", 0.0593, 0.2977, 0.766]], "relaxed_in": "r²SCAN+rVV10", "starting_structure": "a calculated one from the Alexandria database"}, "ground_state": {"method": "r²SCAN+rVV10", "program": "our DFT code", "energy_above_hull_meV_per_atom": 38, "magnetic_order": "none"}, "notes_on_the_results": {"notes": ["The remaining notes are on the crystal's structure and ground state.", "The crystal's strongest bonds, judged by their lengths, formed layers before its relaxation, and now form a three-dimensional network."]}, "run_times": {"this_property": ["Our DFT code, r²SCAN+rVV10 single point with Bader charges (12 atoms, 240 k-points): 8 s on 16 vCPUs (Intel Xeon)."]}}